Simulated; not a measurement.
{"formula": "Ca12Cu6Al", "space_group": "Im-3", "property": "Bader charges", "method": {"name": "r²SCAN, with Bader's analysis of the density", "program": "our DFT code", "known_error": "In our tests on over 100 crystals, our DFT code's and VASP's mean charges of an element differed by 0.01 e in the median, and by about 0.3 e at most, in perchlorates, where our DFT code's match a calculation with all the electrons."}, "notes": ["A Bader charge is not an oxidation state: in a salt it's usually smaller, and in an alloy it also counts how the atoms share the space.", "Our own script averages the atoms' charges, and gives any maximum of the density on a bond between two like atoms of a non-metal or metalloid to those atoms.", "Electrons between the atoms, as in an electride, count as an atom's unless the density has a maximum there."], "structure": {"cell": {"a": 10.244}, "sites": [["Ca", "24g", 0, 0.1827, 0.2975], ["Cu", "12e", 0.1158, 0, 0.5], ["Al", "2a", 0, 0, 0]], "relaxed_in": "r²SCAN", "starting_structure": "a calculated one from the Alexandria database"}, "values": {"mean_charges_e": {"Ca": 1.19, "Cu": -1.71, "Al": -3.05}, "mean_basin_volumes_Å3": {"Ca": 18.6, "Cu": 37.8, "Al": 68.8}, "electrons_outside_the_atoms_per_formula_unit": 0.98}, "ground_state": {"method": "r²SCAN", "program": "our DFT code", "energy_above_hull_meV_per_atom": 51, "magnetic_order": "none"}, "notes_on_the_results": {"notes": ["The density has maxima away from the nuclei, whose 0.98 electrons per formula unit belong to no atom.", "The basins leave out 3% of the cell, where the density is under 0.001 electrons per bohr³ or belongs to no atom."]}, "run_times": {"this_property": ["Our DFT code, r²SCAN single point with Bader charges (19 atoms, 6×6×6 k-mesh): 20 s on 16 vCPUs (Intel Xeon)."]}}